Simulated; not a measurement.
{"formula": "CsKNaCl3", "space_group": "P2_1/m", "property": "band gap", "method": {"name": "HSE06, without phonons or spin–orbit coupling, but for the values that name the coupling", "program": "dft"}, "caution": "The crystal's structure or ground state is in some doubt; see the notes after the results.", "structure": {"cell": {"a": 7.734, "b": 4.474, "c": 11.028, "beta": 102.64}, "sites": [["Cs", "2e", 0.3454, 0.25, 0.3182], ["K", "2e", 0.7618, 0.25, 0.053], ["Na", "2e", 0.1255, 0.25, 0.6432], ["Cl", "2e", -0.038, 0.25, 0.8369], ["Cl", "2e", 0.435, 0.25, 0.8296], ["Cl", "2e", 0.7922, 0.25, 0.4723]], "relaxed_in": "r²SCAN+rVV10", "starting_structure": "a calculated one from the Alexandria database"}, "values": {"band_gap_eV": 6.06, "gap_type": "direct", "valence_top_at": "Γ", "conduction_bottom_at": "Γ", "least_direct_gap_eV": 6.06, "band_gap_with_spin_orbit_eV": 6.05}, "ground_state": {"method": "r²SCAN+rVV10", "program": "dft", "energy_above_hull_meV_per_atom": 38, "band_gap_eV": 5.27, "magnetic_order": "none"}, "notes_on_the_results": {"notes": ["The gap with spin–orbit coupling is HSE06's, less the 0.01 eV that the coupling takes from the gap in r²SCAN on this structure.", "The remaining notes are on the crystal's structure and ground state.", "The crystal's relaxation moved far from the starting structure."], "on_the_method": {"known_error": "In our tests on 19 halides to which it gave over 6 eV, HSE06 was 2 eV narrower than the measured gap on average."}}, "run_times": {"this_property": ["HSE06 single point with band energies (12 atoms, 18 k-points, bands at 6 k-points): 8 s on 16 vCPUs (AMD EPYC).", "r²SCAN single point, 2 runs (12 atoms): 7 s (30 k-points) and 10 s (100 k-points) on 4 vCPUs (AMD EPYC).", "r²SCAN single point with band energies (12 atoms, 30 k-points, bands at 68 k-points): 9 s on 16 vCPUs (Intel Xeon).", "r²SCAN single point with band energies (12 atoms, 30 k-points, bands at 5 k-points): 5 s on 4 vCPUs (AMD EPYC).", "r²SCAN+SOC single point with band energies (12 atoms, 30 k-points, with a search for the band edges over many further k-points): 7 s on 16 vCPUs (AMD EPYC).", "Together these used 7.9 vCPU-minutes.", "Of these, the runs added for a study of the band edges with spin–orbit coupling (methods run: r²SCAN, r²SCAN+SOC) used 5.7 vCPU-minutes.", "A calculation may also rest on runs that weren't added for it."]}}